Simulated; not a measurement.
{"formula": "Bi17W3O34", "space_group": "P1", "property": "magnetic ground state among collinear orders", "method": {"name": "r²SCAN+U (U = 3 eV on W)", "program": "dft", "known_error": "On oxides and halides with a U in our tests, it told rightly whether a magnet has a net moment or is an antiferromagnet in 158 of 184, missed measured ordered moments by 0.3 μB on average, and gave an order to 10 of 11 that really have none. Its competing phases and elements may have used any of our builds. Put on one zero, their energies agreed within 0.13 meV per atom in nine of ten, but about one magnetic run in fifty ended in another state."}, "notes": ["The moments are spins alone, and a site's is that within a sphere whose radius is about 0.4 of its atom's shortest bond. That holds only a third to three quarters of a 4d or 5d ion's spin.", "A label such as W3 counts that element's sites, in the structure's order.", "The values with spin–orbit coupling rest on a further run, with no atom moved and the spins started along c. All the others leave it out.", "The gap in r²SCAN+U may be too narrow, but a U on Mo or W can also open a gap in a crystal that is really a metal.", "The magnetic orders were compared without spin–orbit coupling, which is strong on W, and can change which is lowest.", "A U can give moments to a compound with one d electron that really has none, as it does the metal SrVO₃, and VO₂, whose ions really pair."], "caution": "Some of these results are doubtful; see the notes after them.", "structure": {"cell": {"a": 10.341, "b": 10.463, "c": 10.461, "alpha": 108.44, "beta": 105.95, "gamma": 113.5}, "sites": [["Bi", "1a", 0, 0, 0], ["Bi", "1a", 0.0115, 0.3308, 0.8562], ["Bi", "1a", 0.1686, 0.063, 0.6854], ["Bi", "1a", 0.2251, 0.387, 0.5405], ["Bi", "1a", 0.2546, 0.7393, 0.4792], ["Bi", "1a", 0.335, 0.103, 0.3966], ["Bi", "1a", 0.411, 0.8191, 0.1866], ["Bi", "1a", 0.4549, 0.1437, 0.0653], ["Bi", "1a", 0.5175, 0.4861, 0.9263], ["Bi", "1a", 0.5844, 0.848, 0.8497], ["Bi", "1a", 0.6783, 0.5384, 0.6707], ["Bi", "1a", 0.715, 0.9201, 0.5848], ["Bi", "1a", 0.7627, 0.2514, 0.457], ["Bi", "1a", 0.8078, 0.5926, 0.359], ["Bi", "1a", 0.8768, 0.9402, 0.2773], ["Bi", "1a", 0.9031, 0.3014, 0.1601], ["Bi", "1a", 0.9681, 0.6614, 0.083], ["W", "1a", 0.0783, 0.6682, 0.7689], ["W", "1a", 0.3243, 0.4261, 0.2467], ["W", "1a", 0.6215, 0.2153, 0.8178], ["O", "1a", 0.05, 0.9364, 0.2024], ["O", "1a", 0.064, 0.2517, 0.0797], ["O", "1a", 0.1554, 0.8752, 0.8316], ["O", "1a", 0.1778, 0.6722, 0.9479], ["O", "1a", 0.1985, 0.6453, 0.6787], ["O", "1a", 0.2218, 0.5031, 0.3558], ["O", "1a", 0.2881, 0.272, 0.667], ["O", "1a", 0.2765, 0.7947, 0.3016], ["O", "1a", 0.2942, 0.2906, 0.372], ["O", "1a", 0.3264, 0.5337, 0.1437], ["O", "1a", 0.3311, 0.2602, 0.1139], ["O", "1a", 0.4476, 0.0638, 0.6453], ["O", "1a", 0.3851, 0.0226, 0.2101], ["O", "1a", 0.517, 0.276, 0.9359], ["O", "1a", 0.4984, 0.8075, 0.6099], ["O", "1a", 0.5429, 0.6063, 0.7883], ["O", "1a", 0.5255, 0.5514, 0.3845], ["O", "1a", 0.5928, 0.2839, 0.5137], ["O", "1a", 0.6421, 0.4118, 0.8101], ["O", "1a", 0.66, 0.1187, 0.9462], ["O", "1a", 0.6391, 0.9975, 0.4022], ["O", "1a", 0.6779, 0.3311, 0.2518], ["O", "1a", 0.7632, 0.6424, 0.1138], ["O", "1a", 0.7763, 0.8838, 0.7923], ["O", "1a", 0.7586, 0.1486, 0.7271], ["O", "1a", 0.8167, -0.0223, 0.0711], ["O", "1a", 0.8706, 0.3852, 0.9881], ["O", "1a", 0.8921, 0.5881, 0.5779], ["O", "1a", 0.9128, 0.6739, 0.8614], ["O", "1a", 0.9896, 0.1959, 0.4033], ["O", "1a", 1.0184, 0.8951, 0.4581], ["O", "1a", 0.9463, 0.4129, 0.6941], ["O", "1a", 0.9771, 0.568, 0.2991], ["O", "1a", 0.9934, 0.1076, 0.7137]], "relaxed_in": "r²SCAN+U (U = 3 eV on W)", "starting_structure": "a calculated one from the Materials Project"}, "values": {"magnetic_order": "ferromagnetic", "kind_of_order_is_decided_in_this_method": false, "net_moment_μB_per_formula_unit": 1.0, "magnetisation_T": 0.013, "site_moments_μB": {"W3": 0.35, "O12": -0.03}, "with_spin_orbit": {"sizes_of_spin_moments_μB": {"W": {"from": 0.0, "to": 0.33}}, "net_spin_moment_μB_per_formula_unit": 0.96}, "without_it_on_the_same_k_points": {"sizes_of_spin_moments_μB": {"W": {"from": 0.0, "to": 0.35}}, "net_spin_moment_μB_per_formula_unit": 1.0}}, "ground_state": {"method": "r²SCAN+U", "program": "dft", "energy_above_hull_meV_per_atom": 49}, "notes_on_the_results": {"notes": ["The crystal's relaxation moved far from the starting structure.", "The magnetic order is undecided, since the lowest states are too close to rank with confidence. One of them has opposed spins and no net moment, and the values are for another. The spins lie 10.3 Å or more apart and hardly couple, so they would be paramagnetic at all but the lowest temperatures.", "This is the lowest state found from nine collinear starts. With the full k-points, and relaxed only where that promised a gain, the best other state, in which the share of W3–W3 pairs that are opposed is all at 10.34 Å and all at 10.46 Å, lies within 0.1 meV per magnetic atom of it. The atoms that count as magnetic here are 1/3 of the W.", "The electrons with a U may settle in several states, and this is the lowest that a search found in this cell.", "The ground state's band edges weren't searched for again with spin–orbit coupling, so its gap with that may be too wide."]}}